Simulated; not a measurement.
{"formula": "HfZr2Ga9", "space_group": "P4/mmm", "property": "Bader charges", "method": {"name": "r²SCAN, with Bader's analysis of the density", "program": "our DFT code", "known_error": "In our tests on over 100 crystals, our DFT code's and VASP's mean charges of an element differed by 0.01 e in the median, and by about 0.3 e at most, in perchlorates, where our DFT code's match a calculation with all the electrons."}, "notes": ["A Bader charge is not an oxidation state: in a salt it's usually smaller, and in an alloy it also counts how the atoms share the space.", "Our own script averages the atoms' charges, and gives any maximum of the density on a bond between two like atoms of a non-metal or metalloid to those atoms.", "Electrons between the atoms, as in an electride, count as an atom's unless the density has a maximum there.", "The values leave out spin–orbit coupling."], "values": {"mean_charges_e": {"Hf": 1.33, "Zr": 1.31, "Ga": -0.44}, "mean_basin_volumes_Å3": {"Hf": 14.9, "Zr": 14.8, "Ga": 17.7}}, "structure": {"cell": {"a": 4.073, "c": 12.306}, "sites": [["Hf", "1a", 0, 0, 0], ["Zr", "2g", 0, 0, 0.3328], ["Ga", "1c", 0.5, 0.5, 0], ["Ga", "2e", 0, 0.5, 0.5], ["Ga", "2h", 0.5, 0.5, 0.3331], ["Ga", "4i", 0, 0.5, 0.165]], "relaxed_in": "r²SCAN", "starting_structure": "a calculated one from the Alexandria database"}, "ground_state": {"method": "r²SCAN", "program": "our DFT code", "energy_above_hull_meV_per_atom": 43, "magnetic_order": "none"}, "run_times": {"this_property": ["Our DFT code, r²SCAN single point with Bader charges (12 atoms, 432 k-points): 31 s on 4 vCPUs (AMD EPYC)."]}}